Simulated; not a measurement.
{"formula": "Pb4AlSb3O13", "space_group": "R3m", "property": "orbital make-up of the electronic states", "method": {"name": "r²SCAN, with Löwdin's projections of the states", "program": "our DFT code", "known_error": "In our tests on 61 crystals, our DFT code and VASP agreed within 0.05 eV on a centre and 1 point on a share nine times in ten, but another choice of orbitals often changes a share by 10 to 60% of itself, and typically moves a centre by 0.1 eV, or by 0.3 for an early metal's d and 0.7 for a metal's p."}, "notes": ["Our DFT code projects the states on free atoms' orbitals, made orthogonal by Löwdin's method, and our own script averages over energy, so counts and shares are approximate.", "A shell's centre is the mean energy of the middle 80% of its filled states, over all its element's atoms, and its marks are the means around their 10% and 90% points. Its count includes its share of the bonds, so a formally empty shell has one too.", "What a shell has below the lowest energy that is counted, as in the 2s bands of N, O and F, is left out, so its count can be short.", "Energies are from the valence-band top, and states are counted down to −12 eV, or −17 for Pb 6s and Sb 5s. A shell may have gaps between its marks, so its centre is a mean and needn't be a level. Weight in a distant band can pull a mark far out, and the centre too.", "The shares of the highest filled and the lowest empty state are means over any states that are degenerate with them. Those within 0.3 eV can differ, since a flatter band nearby can outweigh that state.", "The rest of the states lies in shells that aren't named, such as most elements' outer s, or in no orbital, as between the atoms.", "These states are calculated without spin–orbit coupling, which would split Pb 6p and Sb 5p.", "The remaining notes are on the crystal's structure and ground state.", "The gap in r²SCAN is typically 20 to 30% too narrow, by our tests.", "With spin–orbit coupling a gap in r²SCAN is usually too narrow, so it needn't be nearer the real one than the gap without."], "structure": {"cell": {"a": 7.414, "c": 17.836}, "sites": [["Pb", "3a", 0, 0, 0], ["Pb", "9b", 0.1634, 0.8366, 0.8366], ["Al", "3a", 0, 0, 0.5015], ["Sb", "9b", 0.1662, 0.8338, 0.3359], ["O", "3a", 0, 0, 0.1271], ["O", "9b", 0.1265, 0.8735, 0.4416], ["O", "9b", 0.1323, 0.8677, 0.694], ["O", "9b", 0.203, 0.797, 0.9786], ["O", "9b", 0.2048, 0.7952, 0.2293]], "relaxed_in": "r²SCAN", "starting_structure": "a calculated one from the Materials Project"}, "values": {"filled_shells": {"Pb 6s": {"electrons_per_atom": 1.8, "centre_eV": -5.48, "lower_mark_eV": -7.9, "upper_mark_eV": -0.4}, "Pb 6p": {"electrons_per_atom": 1.0, "centre_eV": -3.2, "lower_mark_eV": -5.8, "upper_mark_eV": -1.2}, "Al 3p": {"electrons_per_atom": 0.7, "centre_eV": -3.92, "lower_mark_eV": -6.6, "upper_mark_eV": -2.1}, "Sb 5s": {"electrons_per_atom": 0.7, "centre_eV": -8.64, "lower_mark_eV": -9.7, "upper_mark_eV": -5.3}, "Sb 5p": {"electrons_per_atom": 1.1, "centre_eV": -5.23, "lower_mark_eV": -7.2, "upper_mark_eV": -3.0}, "O 2p": {"electrons_per_atom": 5.0, "centre_eV": -2.82, "lower_mark_eV": -6.4, "upper_mark_eV": -0.8}}, "shares_within_0.3_eV_of_the_valence_band_top_percent": {"O 2p": 71, "Pb 6s": 23, "Pb 6p": 4, "the rest": 2}, "shares_within_0.3_eV_of_the_conduction_band_bottom_percent": {"Pb 6p": 63, "O 2p": 7, "Sb 5s": 6, "Pb 6s": 5, "Sb 5p": 2, "the rest": 17}, "shares_of_the_highest_filled_state_percent": {"O 2p": 71, "Pb 6s": 24, "Pb 6p": 3, "the rest": 1}, "shares_of_the_lowest_empty_state_percent": {"Pb 6p": 66, "Sb 5s": 6, "O 2p": 4, "Pb 6s": 3, "Sb 5p": 2, "the rest": 19}}, "ground_state": {"method": "r²SCAN", "program": "our DFT code", "energy_above_hull_meV_per_atom": 0, "magnetic_order": "none"}, "run_times": {"this_property": ["Our DFT code, r²SCAN single point with density of states (21 atoms, 4×4×4 k-mesh, 9×9×9 k-mesh for the density of states): 67 s on 16 vCPUs (Intel Xeon)."]}}